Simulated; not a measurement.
{"formula": "K3La3PtO8", "space_group": "R-3m", "property": "relaxed structure and formation energy", "method": {"name": "r²SCAN", "program": "dft", "known_error": "On oxides and halides in our tests, it missed measured formation enthalpies by 0.07 eV per atom and volumes by 1% on average. Its competing phases and elements may have used any of our builds. Put on one zero, their energies agreed within 0.13 meV per atom in nine of ten, but about one magnetic run in fifty ended in another state."}, "notes": ["A learned potential took the relaxation's first steps, and DFT finished it. No distortion of lower symmetry was looked for, except any that an order of spins or orbitals brings, so the crystal may be unstable against one.", "The values with spin–orbit coupling rest on a further run, with no atom moved. All the others leave it out.", "The hull is built from a list of measured and predicted phases of these elements, in the same method. Most of those were relaxed by a learned potential and then loosely by DFT, which in a few left the potential's cell as it was.", "In our tests the cohesive energies of 22 transition metals missed by 0.4 eV per atom on average, and a compound carries its elements' errors in proportion.", "A label such as O1 counts that element's sites, in the structure's order.", "The formation energy is relative to bcc K, double hcp La, fcc Pt and O₂ molecules.", "Our list of phases has no other structure of this formula, so none was compared.", "In our tests on compounds of Rh, Ir, Pd, Pt or Au with oxygen or a halogen, the gap in r²SCAN was typically 30 to 50% narrower than HSE06's, which may itself be too wide.", "With spin–orbit coupling a gap in r²SCAN is usually too narrow, so it needn't be nearer the real one than the gap without."], "structure": {"cell": {"a": 7.146, "c": 18.568}, "sites": [["K", "9d", 0.5, 0, 0.5], ["La", "9e", 0.5, 0, 0], ["Pt", "3a", 0, 0, 0], ["O", "6c", 0, 0, 0.2689], ["O", "18h", 0.1459, 0.8541, 0.0588]], "relaxed_in": "r²SCAN", "before_relaxation": {"source": "a calculated one from the Alexandria database", "space_group": "R-3m", "cell": {"a": 7.184, "c": 18.811}, "sites": [["K", "9d", 0.5, 0, 0.5], ["La", "9e", 0.5, 0, 0], ["Pt", "3a", 0, 0, 0], ["O", "6c", 0, 0, 0.27], ["O", "18h", 0.1474, 0.8526, 0.0587]]}}, "values": {"formation_energy_eV_per_atom": -2.394, "energy_above_hull_meV_per_atom": 91, "cohesive_energy_eV_per_atom": 5.24, "band_gap_eV": 1.87, "gap_is_direct": true, "least_direct_gap_eV": 1.87, "density_g_per_cm3": 5.2, "volume_Å3_per_atom": 18.25, "magnetic_order": "none", "formation_energy_with_spin_orbit_eV_per_atom": -2.403, "band_gap_with_spin_orbit_eV": 1.76, "least_direct_gap_with_spin_orbit_eV": 1.76, "dimensions_of_bonding": 3, "is_polar": false, "nearest_neighbours_Å": {"Pt–O": 2.11, "La–O": 2.38, "K–O": 2.79}, "neighbours": {"K": "6 O (4 at 2.79 and 2 at 2.80 Å)", "La": "6 O (2 at 2.38 and 4 at 2.46 Å) [LaO₆ octahedron, angles 70 to 110°]", "Pt": "6 O at 2.11 Å [PtO₆ octahedron, angles 84 to 96°]", "O1": "3 La at 2.38 Å and 3 K at 2.80 Å", "O2": "1 Pt at 2.11 Å, 2 La at 2.46 Å and 2 K at 2.79 Å"}, "shortest_distances_of_other_pairs_Å": {"K–K": 3.57, "La–La": 3.57, "La–Pt": 3.57, "K–La": 3.72, "K–Pt": 3.72}, "lowest_mixture_of_other_formulas": [{"formula": "K2PtO3", "space_group": "P6_3/mcm", "share_of_atoms": 0.4, "formation_energy_eV_per_atom": -1.233, "structure_is_by_analogy": true}, {"formula": "La2O3", "space_group": "P-3m1", "share_of_atoms": 0.333, "formation_energy_eV_per_atom": -3.683, "structure_is_from": "the Materials Project"}, {"formula": "KLaO2", "space_group": "R-3m", "share_of_atoms": 0.267, "formation_energy_eV_per_atom": -2.865, "structure_is_from": "the Materials Project"}], "energy_above_that_mixture_meV_per_atom": 91}, "notes_on_the_results": {"notes": ["Through its 6 O, La shares edges with 4 La and 2 Pt. Through its 6 O, Pt shares edges with 6 La. That count leaves out K.", "No moments survive from a start with parallel spins.", "The band gap is direct, at the zone-boundary point k = (0, 0.5, 1). Here k is in the reciprocal axes of the conventional cell."]}, "run_times": {"relaxation_and_ground_state": ["The learned potential PET-MAD, first guess at the structure, which DFT may not use (15 atoms): 20 s on 4 vCPUs (AMD EPYC).", "r²SCAN single point, 3 runs (15 atoms): from 5 s (3×3×3 k-mesh) to 22 s (162 k-points) on 4 vCPUs (Intel Xeon), summing to 46 s.", "r²SCAN relaxation (15 atoms, 50 k-points, 4 steps): 14 s on 4 vCPUs (Intel Xeon).", "r²SCAN single point with band energies, 2 runs (15 atoms, 50 k-points): 7 s (bands at 5 k-points) and 16 s (bands at 33 k-points) on 4 vCPUs (Intel Xeon).", "r²SCAN+SOC single point with band energies, 2 runs (15 atoms, 3×3×3 k-mesh): 6 s (bands at 9 k-points) and 8 s (with a search for the band edges over many further k-points) on 16 vCPUs (Intel Xeon).", "Together these used 11 vCPU-minutes."]}}